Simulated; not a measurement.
{"formula": "La2CuAg", "space_group": "Pmn2_1", "property": "relaxed structure and formation energy", "method": {"name": "r²SCAN", "program": "dft", "known_error": "On alloys and other crystals with few anions or none in our tests, it missed measured formation enthalpies by 0.05 eV per atom and volumes by 1.5% on average. Its competing phases and elements may have used any of our builds. Put on one zero, their energies agreed within 0.13 meV per atom in nine of ten, but about one magnetic run in fifty ended in another state."}, "notes": ["A learned potential took the relaxation's first steps, and DFT finished it. No distortion of lower symmetry was looked for, except any that an order of spins or orbitals brings, so the crystal may be unstable against one.", "The hull is built from a list of measured and predicted phases of these elements, in the same method. Most of those were relaxed by a learned potential and then loosely by DFT, which in a few left the potential's cell as it was.", "In our tests the cohesive energies of 22 transition metals missed by 0.4 eV per atom on average, and a compound carries its elements' errors in proportion.", "The states at the Fermi level are averaged over about 0.1 eV.", "A label such as La1 counts that element's sites, in the structure's order.", "The formation energy is relative to double hcp La, fcc Cu and fcc Ag."], "structure": {"cell": {"a": 4.804, "b": 7.702, "c": 5.799}, "sites": [["La", "2a", 0, 0.072, 0], ["La", "2a", 0, 0.5699, 0.2668], ["Cu", "2a", 0, 0.2142, 0.5034], ["Ag", "2a", 0, 0.7148, 0.768]], "relaxed_in": "r²SCAN", "before_relaxation": {"source": "a calculated one from the Open Quantum Materials Database", "space_group": "Pmn2_1", "cell": {"a": 4.745, "b": 7.546, "c": 5.983}, "sites": [["La", "2a", 0, 0.0706, 0], ["La", "2a", 0, 0.5755, 0.2401], ["Cu", "2a", 0, 0.2126, 0.4973], ["Ag", "2a", 0, 0.7113, 0.7445]]}}, "values": {"formation_energy_eV_per_atom": -0.195, "energy_above_hull_meV_per_atom": 20, "cohesive_energy_eV_per_atom": 3.85, "band_gap_eV": 0.0, "states_at_fermi_level_per_eV_per_atom": 0.51, "unenhanced_sommerfeld_coefficient_mJ_per_K2_per_mol_of_atoms": 1.21, "density_g_per_cm3": 6.95, "volume_Å3_per_atom": 26.82, "magnetic_order": "none", "dimensions_of_bonding": 3, "is_polar": true, "nearest_neighbours_Å": {"Cu–Ag": 2.82, "La–Ag": 3.06, "La–Cu": 3.06}, "neighbours": {"La1": "3 Ag (1 at 3.06 and 2 at 3.30 Å), 4 Cu (1 at 3.08, 1 at 3.12 and 2 at 3.26 Å) and 6 La (2 at 3.90 and 4 at 3.92 Å)", "La2": "3 Cu (1 at 3.06 and 2 at 3.30 Å), 4 Ag (1 at 3.10, 1 at 3.11 and 2 at 3.25 Å) and 6 La (2 at 3.90 and 4 at 3.92 Å)", "Cu": "2 Ag at 2.82 Å and 7 La at 3.06 to 3.30 Å", "Ag": "2 Cu at 2.82 Å and 7 La at 3.06 to 3.30 Å"}, "lowest_mixture_of_other_formulas": [{"formula": "LaCu", "space_group": "Pnma", "share_of_atoms": 0.5, "formation_energy_eV_per_atom": -0.162, "structure_is_from": "the Materials Project"}, {"formula": "LaAg", "space_group": "Pnma", "share_of_atoms": 0.5, "formation_energy_eV_per_atom": -0.268, "structure_is_by_analogy": true}], "energy_above_that_mixture_meV_per_atom": 20}, "notes_on_the_results": {"notes": ["Another structure of this formula, one from OQMD in space group Pmc2_1, lies 3 meV per atom below the crystal, which counts as a tie, and has nearly the same volume.", "No lower state came from starting with parallel or opposed spins."]}, "run_times": {"relaxation_and_ground_state": ["The learned potential PET-MAD, first guess at the structure, which DFT may not use (8 atoms): 13 s on 4 vCPUs (AMD EPYC).", "r²SCAN single point, 9 runs (8 atoms): from 20 s (160 k-points, light settings) to 70 s (160 k-points, spin-polarised, light settings) on 4 vCPUs (AMD EPYC), summing to 6.4 min.", "r²SCAN single point, 2 runs (16 atoms, 80 k-points, spin-polarised, light settings): 28 to 42 s each on 16 vCPUs (AMD EPYC).", "r²SCAN relaxation, 3 runs (8 atoms): from 12 s (180 k-points, 3 steps) to 89 s (200 k-points, spin-polarised, 9 steps) on 16 vCPUs (AMD EPYC), summing to 2.8 min.", "r²SCAN single point with band energies (8 atoms, 224 k-points, bands at 180 k-points): 22 s on 16 vCPUs (AMD EPYC).", "Together these used 96 vCPU-minutes."]}}